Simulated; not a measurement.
{"formula": "AgZn2F6", "space_group": "P4_2/mnm", "property": "magnetic ground state among collinear orders", "method": {"name": "r²SCAN", "program": "dft", "known_error": "On insulators without a U in our tests, it told rightly whether a magnet has a net moment or is an antiferromagnet in 124 of 135, missed measured ordered moments by 0.4 μB on average, and gave an order to 9 of 22 that really have none. Its competing phases and elements may have used one too. Put on one zero, their energies agreed within 0.13 meV per atom in nine of ten, but about one magnetic run in fifty ended in another state."}, "notes": ["The moments are spins alone, and a site's is that within a sphere whose radius is about 0.4 of its atom's shortest bond.", "A label such as F1 counts that element's sites, in the structure's order."], "caution": "Some of these results are doubtful; see the notes after them.", "structure": {"cell": {"a": 4.739, "c": 9.983}, "sites": [["Ag", "2a", 0, 0, 0], ["Zn", "4e", 0, 0, 0.3303], ["F", "4f", 0.3118, 0.3118, 0], ["F", "8j", 0.2925, 0.2925, 0.3192]], "relaxed_in": "r²SCAN", "starting_structure": "a calculated one from the Alexandria database"}, "values": {"magnetic_order": "antiferromagnetic", "kind_of_order_is_decided_in_this_method": true, "net_moment_μB_per_formula_unit": 0.0, "site_moments_μB": {"Ag": [0.57, -0.57], "F1": [0.1, -0.1], "F2": [0.03, -0.03]}, "list_of_orders": [{"order": "the ground state's order (spins opposed in half of the Ag–Ag pairs at 4.74 Å and half at 6.01 Å)", "energy_meV_per_magnetic_atom": -12.1}, {"order": "spins opposed in all of the Ag–Ag pairs at 4.74 Å and half at 6.01 Å", "energy_meV_per_magnetic_atom": -1.6}, {"order": "parallel spins", "energy_meV_per_magnetic_atom": 0}, {"order": "spins opposed in none of the Ag–Ag pairs at 4.74 Å and half at 6.01 Å", "energy_meV_per_magnetic_atom": 0.1}]}, "ground_state": {"method": "r²SCAN", "program": "dft", "energy_above_hull_meV_per_atom": 38}, "notes_on_the_results": {"notes": ["By their coarse meshes of k-points, the list's energies can be several meV off.", "Spins are opposed in half of the Ag–Ag pairs at 4.74 Å and in half at 6.01 Å. The spins form (100) layers 2.4 Å apart, two up and two down.", "This is the lowest state found from six collinear starts. The list's distances and energies, per Ag, are from rougher runs with fewer k-points, on the structure relaxed from parallel spins. With the full k-points, and relaxed only where that promised a gain, this state lies 12.1 meV per Ag below parallel spins. Relaxing this order promised next to no gain, so its structure is the one to which the parallel start relaxed. The list leaves out further states, from +0.2 up.", "Without a U, the gap in r²SCAN of a compound with moments on an open d shell can be several times too narrow."]}}